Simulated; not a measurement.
{"material": "amorphous Bi₆₅Ta₂₂W₁₃ oxide", "nominal_atomic_percent": {"Bi": 22.3, "O": 65.69, "Ta": 7.55, "W": 4.46}, "how_its_cells_were_made": "The learned potential PET-MAD-S 1.6 cooled 6 melts of about 100 atoms (starting temperature 3500 to 4500 K) at 76 to 99 K/ps, with its pressure corrected to DFT's, to 45% of their starting temperature, and then to 300 K in a few ps. VASP, in r²SCAN+rVV10 without spin, then relaxed each glass's atoms and volume at 0 K. Springs kept the hot anions from pairing. So fast a quench leaves more disorder than a real glass has, and the composition may really crystallise or unmix.", "cell": "Number 1 of 6. One cell's values scatter about the glass's.", "atoms_in_the_cell": {"Bi": 22, "O": 65, "Ta": 8, "W": 4}, "structure": {"method": "A learned potential's quench, last relaxed in r²SCAN+rVV10 by our DFT code.", "cubic_cell_side_angstrom": 11.489, "positions_angstrom": {"Bi": [[0.37, 10.97, 2.87], [3.47, 8.89, 9.88], [0.97, 0.53, 10.24], [11.07, 0.38, 6.68], [7.39, 0.4, 2.97], [5.74, 7.44, 6.08], [6.39, 4.2, 8.11], [2.07, 4.34, 0.63], [9.84, 2.74, 9.58], [3.25, 1.95, 6.55], [3.55, 0.37, 1.36], [3.07, 5.78, 4.87], [7.05, 5.41, 3.56], [10.16, 2.83, 1.74], [3.34, 8.02, 2.26], [11.2, 7.03, 3.21], [9.23, 11.06, 0.11], [3.13, 5.34, 8.66], [7.14, 0.42, 8.24], [5.26, 6.11, 0.16], [9.16, 5.8, 0.41], [9.53, 6.26, 6.52]], "O": [[6.81, 10.52, 1.05], [1.31, 5.42, 10.07], [8.16, 4.41, 6.32], [1.33, 8.75, 5.52], [5.53, 3.46, 4.46], [9.98, 0.06, 2.03], [3.24, 4.3, 3.34], [5.17, 8.22, 0.92], [8.09, 1.48, 9.72], [3.43, 2.56, 1.36], [11.04, 5.22, 5.27], [6.69, 2.36, 7.01], [5.08, 5.41, 7.03], [1.79, 2.56, 10.65], [2.24, 8.69, 0.55], [10.6, 1.41, 11.09], [3.53, 0.43, 10.69], [11.17, 1.32, 8.53], [8.98, 8.81, 0.99], [4.59, 3.12, 8.52], [5.18, 6.36, 4.2], [8.06, 2.28, 4.12], [10.27, 2.64, 5.96], [7.74, 7.07, 8.14], [8.41, 9.98, 9.05], [1.33, 8.26, 9.81], [10.36, 4.03, 11.43], [2.06, 4.11, 5.92], [3.72, 4.23, 10.72], [3.67, 1.51, 3.91], [3.4, 6.12, 1.15], [11.05, 7.91, 7.65], [11.15, 10.08, 11.19], [2.9, 10.4, 3.24], [10.56, 7.42, 10.38], [1.75, 6.65, 3.39], [9.3, 4.81, 2.31], [11.39, 6.69, 1.1], [7.65, 7.09, 5.0], [5.8, 11.3, 4.35], [8.7, 0.88, 6.91], [7.2, 7.97, 10.8], [7.19, 6.7, 1.83], [3.43, 11.32, 6.27], [1.41, 0.31, 1.23], [5.53, 2.11, 10.8], [8.17, 1.99, 1.14], [0.8, 10.34, 7.79], [7.48, 9.35, 6.42], [5.69, 4.18, 1.8], [5.77, 1.74, 2.18], [5.75, 9.11, 8.69], [7.45, 4.29, 11.18], [0.21, 8.97, 2.18], [2.68, 1.51, 8.53], [1.6, 6.65, 7.66], [8.94, 10.85, 4.62], [9.95, 8.39, 5.03], [4.13, 6.88, 9.77], [0.46, 3.23, 3.44], [4.43, 8.85, 4.98], [3.06, 8.75, 7.75], [10.39, 5.31, 8.36], [7.33, 9.1, 3.31], [1.16, 1.71, 5.93]], "Ta": [[7.17, 8.7, 1.38], [0.34, 8.4, 0.14], [3.66, 2.26, 10.04], [6.6, 2.9, 0.61], [0.12, 6.53, 9.07], [0.39, 3.5, 5.21], [4.1, 10.63, 4.68], [8.33, 2.55, 5.9]], "W": [[4.48, 2.94, 3.15], [1.29, 8.68, 7.24], [7.36, 8.53, 9.11], [8.36, 9.19, 4.88]]}}, "density": {"method": "The volume that VASP's r²SCAN+rVV10 gave after the learned potential's quench.", "known_error": "It was 4% from the measured density (root mean square) in 45 oxide glasses and dense films.", "g_per_cm3": 8.56}, "thermal_conductivity": {"method": "Calculated by the harmonic theory of Allen and Feldman, in r²SCAN+rVV10 without spin, by our plane-wave PAW DFT code. That relaxed the cell's atoms again at its volume, to 0.003 eV/Å, and found its force constants by perturbation theory, at 500 eV and Γ. They were interpolated to 4×4×4 wavevectors, with the long-ranged forces of the Born charges. A mode's diffusivity sums its couplings to the others by the heat flux, and we gave that sum's delta function a Gaussian's standard deviation of 0.89 meV, which is four spacings of the lower half of the modes. The modes have Bose–Einstein statistics, and the structure is frozen at every temperature. Anharmonicity, the long free paths of sound waves, any electrons' heat and a film's interfaces are left out.", "known_error": "It usually reads low, and it failed its check on films. For about 55 bulk oxide glasses at room temperature, it gave a median 0.8 of the measured value, and 0.65 to 1.1 for eight in ten. About a quarter of those were measured as diffusivities, which we multiplied by our own heat capacities. For 19 oxide and nitride films the median was 0.8 too, but that range was 0.5 to 1.6, and it predicted the changes between one laboratory's films no better than assuming none. In–Zn and In–Ga–Zn oxides read 0.45 to 0.75, and no oxide of Hf or Zr could be checked. Other temperatures are nearly unchecked, and the cold values can be much lower still, as Si₃N₄'s was at 100 K.", "cautions": ["Some of these results are doubtful; see the notes after them."], "at_300_k_w_per_m_k": 0.538, "along_x_y_and_z_at_300_k_w_per_m_k": [0.527, 0.566, 0.522], "by_temperature_w_per_m_k": {"100 K": 0.298, "150 K": 0.39, "200 K": 0.457, "250 K": 0.504, "300 K": 0.538, "400 K": 0.581, "500 K": 0.604, "600 K": 0.618}, "notes_on_the_results": {"cautions": ["In this cell, some interpolated modes away from Γ are imaginary, and are left out."]}}, "dielectric_response": {"method": "Perturbation theory in r²SCAN+rVV10 by our DFT code, on a shifted 2×2×2 mesh, with the ions' part from the harmonic modes at Γ. One soft mode can dominate that part in a cell.", "known_error": "These weren't themselves checked against measurements. In 356 oxide cells both constants were a median 2% above those of a method in VASP, whose static constant erred by about 25% against measured oxides. That one was 1.6 to 1.8 times too high for five of nine films with much La or Zr, and only 0.4 to 0.6 of the four highest measured constants, those of Nb₂O₅, SrTa₂O₆, LaLuO₃ and a bismuth borate.", "electronic_dielectric_constant": 4.97, "static_dielectric_constant": 30.1, "mean_born_charges_e": {"Bi": 4.29, "O": -2.48, "Ta": 5.65, "W": 5.33}}, "run_times": ["r²SCAN+rVV10 relaxation, perturbation theory with a field and Allen–Feldman sums in our DFT code (99 atoms): 895 s on 16 vCPUs (AMD EPYC)."]}